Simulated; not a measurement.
{"formula": "KCl", "space_group": "Fm-3m", "property": "the elastic constants, and the bulk, shear and Young's moduli", "method": {"name": "small strains, starting from the crystal as relaxed in RPBE", "program": "our DFT code", "run_in": "RPBE", "as_run": ["Our DFT code strained the relaxed crystal, in RPBE."], "in_general": "The cell is strained slightly along each independent direction, its atoms are relaxed, and the elastic constants are read from the stresses, in the ground state's own method and magnetic order. The moduli are Hill's means for a dense polycrystal at 0 K. They say how a perfect crystal gives at first, and nothing of when it yields or breaks. Our DFT code, VASP or ABINIT gives the forces and stresses, and our own scripts fit the constants to them. Outside our DFT code they also relax the atoms, and they correct VASP's stress for its cutoff."}, "notes": ["Our DFT code strained the relaxed crystal, in RPBE."], "structure": {"cell": {"a": 6.582}, "sites": [["K", "4a", 0, 0, 0], ["Cl", "4b", 0.5, 0.5, 0.5]], "relaxed_in": "RPBE", "starting_structure": "a measured one from the Crystallography Open Database"}, "values": {"bulk_modulus_in_GPa": 13, "shear_modulus_in_GPa": 8, "Young's_modulus_in_GPa": 20}, "notes_on_the_results": {"notes": ["Elastic constants in GPa (atoms relaxed under strains of about 1%): C₁₁ = 26.4, C₁₂ = 6.1, C₄₄ = 6.6.", "A polycrystal, by Hill's mean: bulk modulus 12.9 GPa, shear modulus 7.8 GPa, Young's modulus 19.5 GPa, Poisson's ratio 0.25."]}, "run_times": {"this_calculation": ["Our DFT code, RPBE relaxation in a fixed cell for the elastic constants, 2 runs (2 atoms, 7×7×7 k-mesh, 1 step): 3 s each on 4 vCPUs (Intel Xeon)."]}}